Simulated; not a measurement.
{"formula": "Mg2InGa2", "space_group": "P4/mbm", "property": "optical response and colour of a metal", "method": {"name": "r²SCAN", "program": "dft", "known_error": "In our tests on 21 metals, its reflectance near 633 nm missed the measured one by 4 percentage points in the median, but by 19 to 28 in copper, TiN and AuAl₂, and in an earlier test by 38 in VN."}, "notes": ["The spectrum is that of independent particles, without local fields or spin–orbit coupling. The free electrons' damping isn't calculated, but taken as 0.1 eV. The transitions between bands are smeared by 0.1 eV, and their lifetimes, which would smooth peaks and dips, are left out.", "A reflectance is a flat surface's at normal incidence, and the colour is that of its mirror reflection in daylight. They and ε are means over polarisations. The film is free-standing and has that mean ε, and the sunlight is AM1.5G. The sphere is far smaller than the wavelength, and a value for a range is a mean over photon energy. The dip is the lowest clear local minimum from 390 to 750 nm, and its place is only rough.", "The lowest plasmon is taken as the first energy at which ε₁ rises through zero with an ε₂ under 2, or under 5 if that zero is sharp. The strongest peak of energy loss can lie far higher. Over 8 eV ε₁ often grazes zero, so the plasmon can be many eV wide, and another zero could have counted. Its energy hasn't been tested against measurement."], "values": {"unscreened_plasma_energy_of_free_electrons_eV": 7.83, "least_unscreened_plasma_energy_over_polarisations_eV": 7.08, "polarisation_of_plasmon_and_onset": "along c", "lowest_plasmon_eV": 12.57, "interband_onset_eV": null, "reflectance_percent": {"450 nm": 82, "550 nm": 84, "633 nm": 86, "650 nm": 87}, "permittivity_at_633_nm": {"ε1": -31, "ε2": 17}, "dip_in_reflectance": {"wavelength_nm": 410, "reflectance_percent": 74}, "interband_ε2": {"0.5 eV": 122, "0.75 eV": 72, "1 eV": 85, "1.25 eV": 59, "1.5 eV": 34, "2 eV": 16, "3 eV": 7.3, "5 eV": 2.1}, "plasmonic_quality_−ε1/ε2_at_633_nm": 1.8, "colour_CIELAB": {"L*": 94, "a*": 0, "b*": 2, "C*": 2}, "sunlight_absorbed_by_an_opaque_piece_percent": 14, "daylight_through_a_10_nm_film_percent": 15, "width_of_hyperbolic_range_eV": 0.0, "absorption_of_a_small_sphere_in_water_um2_per_um3": {"400 to 700 nm": 8.4, "700 to 1350 nm": 1.1}, "mean_interband_ε2_from_800_to_2500_nm": 71}, "structure": {"cell": {"a": 7.964, "c": 3.18}, "sites": [["Mg", "4g", 0.1817, 0.6817, 0], ["In", "2b", 0, 0, 0.5], ["Ga", "4h", 0.3838, 0.8838, 0.5]], "relaxed_in": "r²SCAN", "starting_structure": "a calculated one from the Alexandria database"}, "ground_state": {"method": "r²SCAN", "program": "dft", "energy_above_hull_meV_per_atom": 66, "magnetic_order": "none"}, "notes_on_the_results": {"notes": ["The free electrons' plasma energy is 7.83 eV (7.1 across c and 9.1 along c). The plasmon is given for light polarised along c, where the crystal conducts best. With the transitions between bands, the lowest plasmon lies at 12.57 eV, where that polarisation's ε₁ rises through zero and ε₂, with the free electrons' part, is 0.11.", "For light polarised along c, the ε₂ of the transitions between bands is already over 1 at 0.3 eV, the lowest energy that is looked at, so no onset is given. A clear window, in which it stays under 1 just above the plasmon, is looked for only where the plasmon lies under 5 eV.", "At 633 nm, by axis, ε is −32 + 23i across c and −28 + 5.7i along c. Depending on the polarisation, it reflects 83% across c and 93% along c, a contrast of 10 points.", "Between 0.5 and 5 eV, a small sphere of it in water absorbs with its most prominent peak at 2.94 eV, where its cross-section for each volume is 20 μm² per μm³ and ε is −5.3 + 6.6i for the polarisation that absorbs most. By 5 eV that cross-section has risen further, to 73. The sphere's plasmon needs ε₁ near −3.5 and a small ε₂."]}, "run_times": {"this_property": ["r²SCAN single point with independent-particle optics (10 atoms, 288 k-points, 144-point k-mesh for the optics, 121 bands, k·p interpolation between the k-points): 1.7 min on 4 vCPUs (AMD EPYC)."]}}